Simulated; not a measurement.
{"formula": "Y2CuGa12", "space_group": "P4/nbm", "property": "plasma frequency and Fermi velocity", "method": {"name": "r²SCAN", "program": "The DFT code and BoltzTraP2 26.3.1", "known_error": "In our tests on 28 metals, its plasma frequencies missed the measured ones by 13% in the median and were mostly too high, most of all in the magnets Fe and FeSn, at 1.7 and 2.6 times the measured."}, "notes": ["BoltzTraP2 interpolated the bands from 680 irreducible k-points. The sums over the Fermi surface are at 300 K, without spin–orbit coupling. The plasma frequency is Drude's, unscreened. All electrons are taken to have one mean free path λ, which isn't calculated. Correlations that make electrons heavier are left out."], "structure": {"origin_choice": 2, "cell": {"a": 6.055, "c": 14.968}, "sites": [["Y", "4h", 0.75, 0.25, 0.2447], ["Cu", "2c", 0.75, 0.25, 0], ["Ga", "4g", 0.25, 0.25, 0.182], ["Ga", "4g", 0.25, 0.25, 0.343], ["Ga", "8m", 0.0004, 0.9996, 0.0865], ["Ga", "8m", 0.082, 0.918, 0.571]], "relaxed_in": "r²SCAN", "starting_structure": "a calculated one from the Alexandria database"}, "values": {"plasma_frequency_eV": 4.02, "rms_fermi_velocity_1e5_m_per_s": 8.01, "resistivity_times_mean_free_path_1e-16_ohm_m2": 27.4, "lowest_plasma_frequency_eV": 2.87, "highest_plasma_frequency_eV": 4.49, "resistivity_times_mean_free_path_along_best_axis_1e-16_ohm_m2": 23.5, "resistivity_times_mean_free_path_along_worst_axis_1e-16_ohm_m2": 41.4}, "ground_state": {"method": "r²SCAN", "program": "dft", "energy_above_hull_meV_per_atom": 2, "magnetic_order": "none"}, "notes_on_the_results": {"notes": ["The plasma frequency is 4.49 eV in the ab plane and 2.87 along c, with a root mean square of 4.02. On their own k-mesh, these sums have 0.18 states per eV and atom at the Fermi level.", "The resistivity times λ is 23.5 × 10⁻¹⁶ Ω m² in the ab plane and 41.4 along c, with a harmonic mean of 27.4."]}, "run_times": {"this_property": ["r²SCAN single point with band energies, 9 runs (30 atoms, 100 k-points): from 13 s (bands at 24 k-points) to 4.5 min (bands at 680 k-points) on 16 vCPUs, summing to 17 min.", "BoltzTraP2, band interpolation and Boltzmann transport, 5 runs (30 atoms, 14 bands): from 2 s (24 irreducible k-points) to 7 s (680 irreducible k-points) on 4 vCPUs (AMD EPYC), summing to 23 s.", "Together these used 4.5 vCPU-hours."]}}